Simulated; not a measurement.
{"material": "amorphous SiO₂/largely crystalline HfO₂ with an oxide layer of 75% Zr and 25% Nb", "family": "dipole layers between amorphous silica and largely crystalline hafnia", "design": {"dopant": "Nb", "codopant": "Zr", "share": 75}, "added_cations_1e14_per_cm2": {"Nb": 1.81, "Zr": 5.44}, "method": "Learned potentials made this structure. NEP89 quenched the two films, and PET-MAD relaxed them, and then, with every mass set to 25 u, melted the middle of the stack at 5000 K, held it at 3200 K for 4.5 ps, cooled it to 1400 K in 9 ps and then to 100 K, and relaxed it. r²SCAN at 500 eV (PAW, Γ point, dipole correction) then relaxed it for up to 12 steps, towards 0.12 eV/Å. Atoms tagged 0 stayed where the potentials put them, and those tagged 2 moved as one body. The undoped stacks' and crystalline oxides' values were calculated beforehand in the DFT code, with the same PAW files. A threshold shift is the vacuum step of a blank, which is the same stack with a layer of HfO₂, less this stack's.", "check_against_measurements": "This method missed its check: for six elements, differences between mean shifts were 0.32 V off, where 0.25 was allowed and predicting no change gives 0.44. That supports a large change's direction, and not its size. The other quantities are unchecked. No measured shift was compared for Nb. No measured shift was compared for Zr.", "limits": "There is no silicon channel, gate metal or fixed charge, and the layer was put at the interface by hand. The potentials have no explicit long-range electrostatics. PET-MAD's energies favour large dipoles more than r²SCAN's do, so it probably exaggerates differences between layers. The slab's free faces can set its gap. The melt's height is fixed by an assumed volume for each oxide, which the added thickness mostly repeats.", "note": "This is one small glass. Its step scatters from glass to glass by 0.6 to 1.2 V, depending on the layer, so only the mean of many is a prediction. A state's shares are as the DFT code divides it among the atoms, and another division would give other shares.", "zero_of_the_shifts": "The blank only adds HfO₂ to HfO₂, which should shift nothing, yet its vacuum step lies 0.26 ± 0.05 V from that of the stack with no layer, for an unknown cause. So the zero of these shifts is unsure by about that much, and those from the blank were mostly more negative than the measured ones. This layer's mean shift is negative from the blank and positive from the stack with no layer, so the calculation doesn't show which way it moves a threshold.", "threshold_shift_of_all_cells_V": {"mean": -0.087, "standard_error": 0.065, "cells": 128, "mean_from_the_stack_with_no_layer": 0.178}, "r2SCAN": {"vacuum_step_hafnia_less_silica_eV": -1.056, "slab_gap_eV": 3.917, "highest_filled_state_shares": {"Si": 0.0, "O": 0.96, "Hf": 0.03, "Zr": 0.01, "Nb": 0.0}, "lowest_empty_state_shares": {"Si": 0.02, "O": 0.32, "Hf": 0.02, "Zr": 0.09, "Nb": 0.56}, "threshold_shift_V": -0.316, "largest_force_left_eV_per_angstrom": 0.095, "dopants": {"Nb": {"effective_coordination_number": 4.31, "oxygen_bond_angstrom": 1.906, "share_of_its_oxygens_on_Si": 0.4, "share_of_its_oxygens_on_Hf": 0.4}, "Zr": {"effective_coordination_number": 4.99, "oxygen_bond_angstrom": 2.061, "share_of_its_oxygens_on_Si": 0.33, "share_of_its_oxygens_on_Hf": 0.38}}, "Si_O_Si_bridges": 44, "oxygens_on_one_Si": 9, "O_O_bonds": 0}, "structure_from_the_learned_potentials": {"cell_angstrom": [10.5, 10.5, 29.0], "elements": "Si Si Si O Si O Si O O O O Si Si Si Si O O Si O Si Si O O Si O Si O O Si O O Si O Si O Si Si O Si Si Si O O O O O O O O Si O O O O Si O O O O O O O O O O O O O O O O O O Hf Hf O O O O O O O O O Hf O O O O O O O O Hf O O O Hf O Hf O O Hf O Hf Hf Hf O O O Hf O O Hf Hf O O Hf O O Hf Hf O O O Hf Hf O O Hf Hf O Hf O O O O Hf Hf O O Hf O O O Zr Zr O O O O Nb O O Zr O O O O O Zr Zr Nb O O O O O Zr", "tags": "1011110001110111010111011010011010000100011100000101010010010000010101112111121121112221222121112212112211222222221122221121211112112121121212211111111111111111111111111", "positions_angstrom": [[3.043, 5.227, 11.012], [4.583, 10.281, 5.999], [5.956, 8.256, 10.631], [2.786, 9.543, 11.351], [1.627, 9.927, 10.261], [9.174, 6.896, 10.28], [7.96, 3.932, 8.385], [3.571, 0.845, 5.241], [2.392, 4.998, 7.503], [0.596, 3.43, 13.598], [5.876, 7.105, 9.489], [7.185, 7.375, 12.563], [2.43, 1.911, 5.758], [4.163, 10.406, 11.36], [4.878, 2.711, 10.455], [2.462, 0.397, 9.267], [4.439, 0.126, 7.602], [0.448, 3.812, 12.046], [9.932, 1.533, 7.258], [8.688, 5.495, 10.979], [9.709, 1.117, 11.062], [4.332, 4.19, 10.87], [4.771, 2.489, 8.78], [2.384, 7.355, 13.318], [8.275, 4.288, 9.952], [3.667, 1.329, 8.404], [3.033, 6.184, 9.684], [2.744, 3.464, 5.33], [8.448, 7.494, 6.556], [7.436, 8.564, 11.275], [4.963, 10.482, 12.78], [3.612, 7.319, 6.286], [9.909, 5.033, 11.911], [7.721, 10.218, 5.818], [0.664, 5.128, 5.638], [2.115, 6.365, 8.335], [6.062, 6.389, 8.025], [0.445, 0.057, 11.261], [2.249, 4.91, 5.879], [8.604, 1.15, 8.111], [9.87, 1.815, 5.654], [1.8, 4.201, 11.236], [0.736, 8.712, 9.611], [8.737, 0.636, 12.283], [9.361, 3.34, 5.316], [0.924, 1.578, 5.189], [7.606, 2.42, 7.926], [9.434, 7.773, 7.834], [8.337, 8.736, 5.516], [10.203, 7.487, 9.198], [4.711, 6.505, 7.165], [3.9, 1.488, 11.006], [7.852, 10.403, 7.43], [7.482, 8.589, 16.495], [9.651, 4.77, 6.06], [9.295, 4.494, 7.633], [0.633, 6.232, 8.877], [6.132, 10.405, 5.472], [3.072, 6.178, 5.23], [7.431, 5.884, 11.923], [4.128, 8.732, 5.7], [7.008, 7.414, 7.25], [8.808, 6.131, 5.726], [6.715, 4.896, 8.014], [2.352, 7.602, 7.296], [5.158, 9.64, 10.295], [8.712, 0.802, 5.074], [2.962, 6.272, 12.251], [2.51, 1.845, 7.385], [8.99, 0.877, 9.644], [3.534, 8.412, 13.761], [10.288, 2.581, 11.202], [8.713, 1.654, 23.852], [3.427, 6.848, 19.661], [8.443, 10.423, 19.758], [7.383, 8.55, 19.573], [7.709, 6.44, 17.865], [8.683, 3.405, 21.898], [2.106, 6.515, 14.693], [2.207, 5.217, 20.159], [1.029, 8.64, 23.926], [4.643, 8.585, 20.278], [7.37, 5.154, 19.943], [2.278, 6.339, 17.936], [4.838, 5.142, 22.382], [8.717, 8.646, 23.862], [8.68, 10.393, 21.906], [6.25, 5.159, 16.243], [5.958, 3.395, 22.086], [3.468, 1.646, 23.864], [8.686, 6.904, 21.896], [4.347, 1.637, 20.171], [0.713, 6.898, 22.096], [3.462, 3.543, 19.826], [9.829, 3.437, 18.277], [9.875, 5.106, 20.254], [3.469, 8.637, 23.852], [7.427, 6.895, 23.478], [9.806, 1.608, 20.197], [10.093, 5.15, 22.383], [4.716, 3.456, 18.247], [1.766, 0.256, 18.909], [7.422, 3.4, 23.478], [3.434, 6.876, 21.904], [8.634, 6.865, 19.692], [3.465, 10.2, 19.825], [10.093, 8.645, 22.395], [3.428, 10.399, 21.907], [3.429, 3.386, 21.898], [3.467, 5.133, 23.858], [10.094, 1.648, 22.39], [1.026, 1.648, 23.92], [1.024, 5.148, 23.916], [7.425, 10.397, 23.486], [6.055, 8.721, 17.993], [9.815, 8.757, 20.252], [0.706, 3.398, 22.1], [2.178, 10.393, 23.496], [6.278, 8.643, 23.91], [0.707, 10.395, 22.112], [8.446, 3.38, 19.761], [6.048, 5.153, 18.356], [6.272, 5.146, 23.907], [1.378, 8.589, 16.795], [8.714, 5.154, 23.849], [0.79, 4.985, 18.724], [5.866, 1.672, 18.378], [4.98, 8.922, 15.999], [5.006, 6.969, 18.253], [2.177, 6.89, 23.489], [0.648, 8.915, 18.616], [2.193, 8.474, 19.805], [4.837, 1.647, 22.388], [7.262, 0.085, 18.046], [6.275, 1.653, 23.911], [7.217, 1.665, 19.974], [8.741, 2.039, 15.735], [4.845, 8.641, 22.385], [0.466, 1.686, 18.268], [5.952, 10.396, 22.101], [1.813, 3.093, 18.863], [2.177, 3.394, 23.487], [5.959, 6.892, 22.087], [4.721, 5.184, 20.175], [6.21, 1.559, 16.366], [10.365, 3.382, 15.474], [6.758, 1.24, 12.773], [9.604, 9.979, 14.892], [6.494, 7.314, 14.21], [10.327, 6.946, 18.473], [4.769, 10.334, 18.304], [5.288, 8.869, 14.264], [6.643, 2.768, 13.848], [8.657, 4.643, 15.378], [7.897, 6.575, 15.828], [0.754, 4.854, 16.606], [5.49, 7.64, 12.093], [1.023, 8.161, 12.966], [9.884, 7.026, 15.714], [6.298, 2.262, 11.063], [9.854, 9.242, 13.173], [8.003, 0.102, 16.034], [1.139, 6.807, 16.266], [7.21, 3.36, 18.032], [8.638, 7.741, 13.29], [6.85, 10.231, 14.301], [9.761, 10.416, 18.113], [0.85, 1.95, 16.393], [7.062, 3.333, 15.755]]}, "structure_after_r2SCAN": {"cell_angstrom": [10.5, 10.5, 29.0], "elements": "Si Si Si O Si O Si O O O O Si Si Si Si O O Si O Si Si O O Si O Si O O Si O O Si O Si O Si Si O Si Si Si O O O O O O O O Si O O O O Si O O O O O O O O O O O O O O O O O O Hf Hf O O O O O O O O O Hf O O O O O O O O Hf O O O Hf O Hf O O Hf O Hf Hf Hf O O O Hf O O Hf Hf O O Hf O O Hf Hf O O O Hf Hf O O Hf Hf O Hf O O O O Hf Hf O O Hf O O O Zr Zr O O O O Nb O O Zr O O O O O Zr Zr Nb O O O O O Zr", "tags": "1011110001110111010111011010011010000100011100000101010010010000010101112111121121112221222121112212112211222222221122221121211112112121121212211111111111111111111111111", "positions_angstrom": [[3.142, 5.252, 10.954], [4.583, 10.281, 5.999], [6.052, 8.275, 10.619], [2.879, 9.519, 11.308], [1.7, 9.881, 10.237], [9.222, 6.845, 10.276], [7.96, 3.932, 8.385], [3.571, 0.845, 5.241], [2.392, 4.998, 7.503], [0.795, 3.338, 13.478], [5.907, 7.11, 9.494], [7.297, 7.359, 12.536], [2.43, 1.911, 5.758], [4.242, 10.409, 11.361], [4.914, 2.698, 10.446], [2.483, 0.392, 9.254], [4.439, 0.126, 7.602], [0.556, 3.78, 11.958], [9.932, 1.533, 7.258], [8.735, 5.444, 10.974], [9.806, 1.107, 11.012], [4.405, 4.194, 10.832], [4.771, 2.489, 8.78], [2.557, 7.344, 13.257], [8.29, 4.25, 9.95], [3.667, 1.329, 8.404], [3.084, 6.218, 9.637], [2.744, 3.464, 5.33], [8.448, 7.494, 6.556], [7.556, 8.547, 11.229], [5.042, 10.496, 12.775], [3.612, 7.319, 6.286], [9.935, 4.936, 11.907], [7.721, 10.218, 5.818], [0.664, 5.128, 5.638], [2.115, 6.365, 8.335], [6.062, 6.389, 8.025], [0.515, 0.011, 11.225], [2.249, 4.91, 5.879], [8.604, 1.15, 8.111], [9.87, 1.815, 5.654], [1.864, 4.279, 11.148], [0.789, 8.67, 9.593], [8.853, 0.653, 12.245], [9.361, 3.34, 5.316], [0.924, 1.578, 5.189], [7.606, 2.42, 7.926], [9.434, 7.773, 7.834], [8.337, 8.736, 5.516], [10.223, 7.464, 9.186], [4.711, 6.505, 7.165], [3.928, 1.483, 11.001], [7.852, 10.403, 7.43], [7.776, 8.526, 16.388], [9.651, 4.77, 6.06], [9.295, 4.494, 7.633], [0.637, 6.202, 8.861], [6.132, 10.405, 5.472], [3.072, 6.178, 5.23], [7.482, 5.858, 11.904], [4.128, 8.732, 5.7], [7.008, 7.414, 7.25], [8.808, 6.131, 5.726], [6.715, 4.896, 8.014], [2.352, 7.602, 7.296], [5.257, 9.664, 10.296], [8.712, 0.802, 5.074], [3.166, 6.307, 12.169], [2.51, 1.845, 7.385], [9.029, 0.845, 9.626], [3.659, 8.421, 13.753], [10.45, 2.549, 11.072], [9.194, 1.57, 23.712], [3.855, 6.757, 19.519], [8.913, 10.346, 19.63], [7.851, 8.475, 19.454], [8.129, 6.368, 17.742], [9.164, 3.32, 21.757], [2.304, 6.423, 14.574], [2.665, 5.12, 20.038], [1.51, 8.556, 23.785], [5.122, 8.518, 20.109], [7.835, 5.077, 19.834], [2.684, 6.27, 17.824], [5.318, 5.058, 22.242], [9.198, 8.562, 23.721], [9.161, 10.309, 21.765], [6.599, 5.105, 16.146], [6.438, 3.311, 21.945], [3.948, 1.562, 23.724], [9.167, 6.82, 21.756], [4.813, 1.563, 20.041], [1.194, 6.814, 21.956], [3.908, 3.458, 19.691], [10.263, 3.336, 18.119], [10.34, 5.019, 20.108], [3.95, 8.553, 23.712], [7.908, 6.811, 23.338], [10.28, 1.532, 20.061], [10.574, 5.066, 22.243], [5.152, 3.381, 18.119], [2.233, 0.171, 18.749], [7.903, 3.315, 23.338], [3.915, 6.791, 21.764], [9.089, 6.783, 19.544], [3.904, 10.125, 19.703], [10.574, 8.561, 22.254], [3.909, 10.315, 21.767], [3.91, 3.302, 21.758], [3.948, 5.049, 23.718], [10.575, 1.563, 22.25], [1.507, 1.564, 23.78], [1.505, 5.064, 23.776], [7.906, 10.313, 23.346], [6.439, 8.651, 17.957], [10.282, 8.668, 20.121], [1.186, 3.313, 21.959], [2.659, 10.309, 23.355], [6.759, 8.559, 23.769], [1.188, 10.311, 21.972], [8.907, 3.301, 19.627], [6.489, 5.08, 18.26], [6.753, 5.062, 23.767], [1.763, 8.521, 16.658], [9.195, 5.07, 23.708], [1.25, 4.884, 18.598], [6.304, 1.604, 18.298], [5.234, 8.873, 15.974], [5.429, 6.879, 18.136], [2.658, 6.805, 23.348], [1.11, 8.846, 18.498], [2.656, 8.4, 19.689], [5.318, 1.563, 22.247], [7.691, 0.021, 17.946], [6.756, 1.568, 23.771], [7.682, 1.594, 19.868], [9.071, 1.976, 15.637], [5.326, 8.557, 22.245], [0.918, 1.592, 18.114], [6.433, 10.312, 21.961], [2.266, 3.007, 18.71], [2.658, 3.309, 23.346], [6.44, 6.808, 21.947], [5.177, 5.098, 20.041], [6.574, 1.482, 16.269], [10.68, 3.307, 15.391], [6.875, 1.203, 12.711], [9.847, 9.938, 14.763], [6.645, 7.292, 14.17], [10.757, 6.871, 18.315], [5.2, 10.288, 18.194], [5.437, 8.848, 14.232], [6.862, 2.733, 13.785], [8.982, 4.592, 15.254], [8.183, 6.537, 15.686], [1.118, 4.789, 16.493], [5.61, 7.686, 12.095], [1.173, 8.094, 12.871], [10.167, 6.991, 15.621], [6.335, 2.227, 11.025], [10.01, 9.175, 13.06], [8.248, 0.051, 15.9], [1.408, 6.744, 16.181], [7.64, 3.292, 17.917], [8.783, 7.667, 13.246], [7.034, 10.174, 14.196], [10.22, 10.327, 18.011], [1.235, 1.872, 16.235], [7.406, 3.286, 15.655]]}, "run_times": ["melt and quench of 2 cells with the learned potential PET-MAD, 64 runs (169 atoms): 2,537 to 5,374 s each on 4 vCPUs (AMD EPYC, Intel Xeon).", "r²SCAN relaxation, 128 runs (169 atoms): 93 to 1,081 s each on 16 vCPUs (AMD EPYC, Intel Xeon).", "HSE06 single point, 4 runs (169 atoms): 486 to 819 s each on 16 vCPUs (AMD EPYC, Intel Xeon)."]}